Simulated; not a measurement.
{"formula": "La3Ni4Cu2", "space_group": "C2/m", "property": "plasma frequency and Fermi velocity", "method": {"name": "r²SCAN", "program": "The DFT code and BoltzTraP2 26.3.1", "known_error": "In our tests on 28 metals, its plasma frequencies missed the measured ones by 13% in the median and were mostly too high, most of all in the magnets Fe and FeSn, at 1.7 and 2.6 times the measured."}, "notes": ["BoltzTraP2 interpolated the bands from 2684 irreducible k-points. The sums over the Fermi surface are at 300 K, without spin–orbit coupling. The plasma frequency is Drude's, unscreened. All electrons are taken to have one mean free path λ, which isn't calculated. Correlations that make electrons heavier are left out."], "structure": {"cell": {"a": 10.715, "b": 4.133, "c": 8.174, "beta": 103.31}, "sites": [["La", "2a", 0, 0, 0], ["La", "4i", 0.3375, 0, 0.3302], ["Ni", "4i", 0.0582, 0, 0.3943], ["Ni", "4i", 0.277, 0, 0.9506], ["Cu", "4i", 0.384, 0, 0.722]], "relaxed_in": "r²SCAN", "starting_structure": "a calculated one from the Alexandria database"}, "values": {"plasma_frequency_eV": 2.98, "rms_fermi_velocity_1e5_m_per_s": 3.28, "resistivity_times_mean_free_path_1e-16_ohm_m2": 19.3, "lowest_plasma_frequency_eV": 2.69, "highest_plasma_frequency_eV": 3.19, "resistivity_times_mean_free_path_along_best_axis_1e-16_ohm_m2": 17.1, "resistivity_times_mean_free_path_along_worst_axis_1e-16_ohm_m2": 24.5}, "ground_state": {"method": "r²SCAN", "program": "dft", "energy_above_hull_meV_per_atom": 23, "magnetic_order": "none"}, "notes_on_the_results": {"notes": ["The plasma frequency is 3.19 eV along a, 3.04 along b and 2.69 normal to the ab plane, with a root mean square of 2.98. On their own k-mesh, these sums have 0.62 states per eV and atom at the Fermi level.", "The resistivity times λ is 17.1 × 10⁻¹⁶ Ω m² at 8° from a, 17.9 along b and 24.5 at 8° from the normal to the ab plane, with a harmonic mean of 19.3.", "The remaining notes are on the crystal's structure and ground state.", "Another structure of this formula, one built by analogy with a form of La₃Ni₄Zn₂, in space group C2/m too but with its atoms arranged differently, lies 14 meV per atom below the crystal."]}, "run_times": {"this_property": ["r²SCAN single point with band energies, 9 runs (9 atoms, 240 k-points): from 11 s (bands at 134 k-points) to 35 s (bands at 320 k-points) on 16 vCPUs, summing to 3.3 min.", "BoltzTraP2, band interpolation and Boltzmann transport, 4 runs (9 atoms, 6 bands): from 3 s (134 irreducible k-points) to 37 s (2,684 irreducible k-points) on 4 vCPUs, summing to 50 s.", "Together these used 56 vCPU-minutes."]}}